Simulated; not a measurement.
{"formula": "Ba3ZnON2", "space_group": "P4/mmm", "property": "point defect", "of": {"defect": "Ba vacancy", "site": ["Ba", "1a", 0, 0, 0]}, "method": {"name": "r²SCAN supercell at one k-point, searched from several starting structures in PBEsol, corrected for its size, and set against HSE06's band edges", "program": "VASP 6.6.1, with our DFT code for the band edges and the permittivity, and pydefect 0.10.1 for the correction"}, "notes": ["Charges from +2 to −2 were calculated, in a supercell of 56 atoms whose images lie 11.6 Å apart. There, at one mean-value k-point, away from Γ, VASP relaxed eleven defect structures with PBEsol, and then, with r²SCAN, the best at each charge that the defect held. A relaxation stops, often at its first step in the second functional, once it is predicted to gain under 4 meV more in the first or 8 meV in the second, and that gain is counted. One that runs out of steps may have up to 50 meV left. The size correction (after Kumagai and Oba) uses a static permittivity of 53 to 56 by axis. Of two sites it is on the one that is lowest at a charge of −2, by 0.83 eV in PBEsol. Its other charges were started only there, and on another site its levels may differ.", "At a charge of 0 or above, the vacancy's holes can bond the anions around it in many ways. So further starting structures brought those anions together, or moved one towards the empty site. The most promising new structures, if any, were also relaxed in r²SCAN, and count where it finds them clearly lower. A still lower one isn't ruled out.", "N₂ and O₂ are taken as no richer than at 1000 K and 1 bar, and all else is at 0 K."], "structure": {"cell": {"a": 4.107, "c": 9.167}, "sites": [["Ba", "1a", 0, 0, 0], ["Ba", "2h", 0.5, 0.5, 0.2818], ["Zn", "1b", 0, 0, 0.5], ["O", "1c", 0.5, 0.5, 0], ["N", "2g", 0, 0, 0.3011]], "relaxed_in": "r²SCAN", "starting_structure": "a calculated one from the Materials Project"}, "values": {"host_band_gap_eV": 1.29, "stable_charges": [0, -1, -2], "transition_levels": [{"charges": "0/-1", "above_valence_band_eV": 0.0, "below_conduction_band_eV": 1.29, "kind": "shallow acceptor"}, {"charges": "-1/-2", "above_valence_band_eV": 0.01, "below_conduction_band_eV": 1.28, "kind": "shallow acceptor"}], "formation_energy_with_fermi_level_at_valence_band_top_eV": {"0": 3.98, "-1": 3.99, "-2": 4.0}, "formation_energy_with_fermi_level_in_mid_gap_eV": 2.71, "growth_for_these_energies": {"favours_the_defect": "most", "chemical_potentials_from_elements_at_0_K_eV": {"Ba": -0.39}, "in_equilibrium_with": ["the phases into which the crystal would decompose, in its place", "N₂ gas at 1000 K and 1 bar", "solid Ba₂ZnN₂ from the Materials Project", "solid BaZn₅ from the Materials Project"]}}, "ground_state": {"method": "r²SCAN", "program": "our DFT code", "energy_above_hull_meV_per_atom": 9, "magnetic_order": "none"}, "notes_on_the_results": {"notes": ["Aligned by the mean electrostatic potential, HSE06's valence-band top lies 0.48 eV below r²SCAN's, and its conduction-band bottom 0.21 eV above r²SCAN's, whose gap is 0.60 eV with the supercell's settings. Unless it is said below, a deep level stays put while those edges move, so its depth changes by that edge's shift.", "The level (0/−1) is shallow: no deeper state of its hole was found by a search that began in PBEsol, and a hydrogen-like model with a calculated band mass of 0.77 free-electron masses binds it by under 0.01 eV. The level (−1/−2) is shallow: no deeper state of its hole was found by a search that began in PBEsol, and a hydrogen-like model with a calculated band mass of 0.77 free-electron masses binds it by roughly 0.014 eV.", "At a charge of −2, its 2 nearest N (at first 2.76 Å away) move about 0.2 Å outwards, and its 4 nearest O (at first 2.90 Å away) move about 0.25 Å outwards.", "These energies put the crystal 9 meV per atom above its competing phases of other formulas, which is within the functional's error, so it is taken as level with them, which narrows the chemical potentials' range or fixes them.", "The remaining notes are on the crystal's structure and ground state.", "At its size, the gap in r²SCAN is typically 20 to 40% too narrow, by our tests, and can be under half the real one."], "on_the_method": {"known_error": "This sort of defect wasn't checked systematically, but donors' levels deeper than 0.1 eV were 0.4 eV from measured ones on average, and anion vacancies' 0.6 eV; formation energies were 0.5 eV off for Schottky and Frenkel pairs, nearly all in halides, and a like calculation of neutral oxygen vacancies was 0.8 eV off."}}, "run_times": {"this_property": ["Our DFT code, r²SCAN single point (7 atoms, 64 k-points): 7 s on 4 vCPUs (Intel Xeon).", "Our DFT code, HSE06 single point with band energies (7 atoms, 147 k-points, bands at 2 k-points): 57 s on 16 vCPUs (Intel Xeon).", "Our DFT code, r²SCAN single point with band energies (7 atoms, 128 k-points, bands at 4 k-points): 9 s on 4 vCPUs (Intel Xeon).", "Our DFT code, r²SCAN DFPT Γ-point phonons, permittivity and Born charges with their ground state (7 atoms, 256 k-points, further k-points of its own for the field's response): 50 s on 16 vCPUs (AMD EPYC).", "Our DFT code, r²SCAN DFPT Γ-point phonons with their ground state (7 atoms, 968 k-points): 51 s on 16 vCPUs (AMD EPYC).", "pydefect, finite-size charge corrections, 7 runs: 2 to 3 s each on 4 vCPUs (AMD EPYC), summing to 19 s.", "Its runs, timed or not, include those on the perfect crystal, and any on an element, but not those behind its hull of competing phases."]}}